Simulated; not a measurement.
{"property": "adsorption energy", "adsorbate": "HfI4", "adsorbate_name": "hafnium tetraiodide", "adsorbate_formula": "HfI4", "surface": "Mo(110), with half a layer of O in threefold hollows (2×1)", "series": ["Adsorption of compounds of Hf on Mo(110), with half a layer of O in threefold hollows (2×1), changing the ligands", "Adsorption of HfI4 on metals with adsorbed O, changing the metal, with its usual cover of O", "Adsorption of HfI4 on the metals, nitrides and oxides that meet in selective deposition, changing the surface"], "definition": "The energy of the slab with one adsorbate, less those of the relaxed clean slab and the free adsorbate, so that a negative one means binding. It has no zero-point, thermal or spin–orbit term.", "method": "Plane-wave PAW DFT, with a dipole correction and Gaussian smearing of 0.2 eV, extrapolated to none. r²SCAN+rVV10 relaxed the slabs at a cutoff of 570 eV with a Γ-centred 3×3 mesh. rev-vdW-DF2 and vdW-DF2 each relaxed the lowest structure and its references again, with no search of its own (so a looser form may be lower in it) and with the slab scaled to its own lattice, at 510 eV (570 for vdW-DF2). The free adsorbate is in a box, at Γ with 0.01 eV of smearing. The DFT code's cutoffs are the middle of a smooth edge, and its single points have its search for lower electronic states. The slab's runs have no spin.", "slab": "The slab was cut from the bulk crystal, with 4 atomic layers. The lowest 2 are held at the bulk's places. Its cell has 64 Mo and 8 O, and one adsorbate on one side, which is 0.89 per nm².", "search": "The learned potential PET-MAD with D3 and another learned potential proposed poses from 208 starts and 48 further moves. DFT took a few steps in 9 trials, and went on to relax 2. The search was for the whole molecule, and didn't look for its reactions, whose products may lie much lower. Starts were put in contact, so a barrier may lie between the gas and a structure here.", "known_errors": "This sort of face wasn't checked against measurements. On others r²SCAN+rVV10 mostly bound small adsorbates too strongly, with mean errors of 23% for atoms, radicals and CO on bare metals, 31% for other molecules there and 41% on bare conducting compounds. Against the RPA on its own structures, on Cu, Ru, Mo and TiN, r²SCAN+rVV10 bound molecules more strongly by 0.42 eV on average (44%, in 38 cases), and atoms and radicals by 0.45 eV (12%, in 17). rev-vdW-DF2 did so by 21% and 13%. In 70 random cases, two searches that were at least as thorough as this one differed by over 0.05 eV in five (by up to 1.2 eV, or about 50%), and in a sixth only one of them found a minimum with the molecule whole. So a lower structure is missed in a few per cent or more. In 25 cases, 1.3 to 2 times the area moved the energy by 0.02 eV on average (1%), and 0.19 at most. On ten metallic faces two more held layers moved CO's and O's energies by 0.06 eV on average (2%), and by 0.13 at most.", "notes": ["The pattern of O is borrowed from W(110)."], "adsorption_energy_eV": {"r²SCAN+rVV10": -3.89, "rev-vdW-DF2": -3.45, "vdW-DF2": -2.17}, "agreement": "The 3 functionals agree on the sign. They span 1.72 eV, or 44% of r²SCAN+rVV10's value.", "log10_of_the_desorption_rate_per_s": {"about": "Only an estimate, which takes the binding energy for the barrier. Its prefactor of 1e16 per second is assumed, and could be off by two or three powers of ten. Each 0.1 eV of error in the energy is about another, and r²SCAN+rVV10 mostly binds too strongly, so the true rate is probably higher, and may lie outside the range. A reaction may come first.", "150 °C": {"r²SCAN+rVV10": -30, "range_over_the_functionals": [-30, -10]}, "300 °C": {"r²SCAN+rVV10": -18, "range_over_the_functionals": [-18, -3]}}, "in_r²SCAN+rVV10": {"geometry": {"about": "A bond here is a distance within 0.4 Å of the sum of two covalent radii, or 0.3 Å with H.", "binding": "Its Hf is bonded to 2 O of the surface; 1 of its I is bonded to 1 Mo of the surface; 1 of its I is bonded to 2 Mo of the surface; 1 of its I is bonded to 3 Mo of the surface.", "bonds_to_the_surface": {"adsorbate Hf (which had bonds to 4 I) to surface O (which had bonds to 3 Mo)": {"ang": [2.01, 2.02], "bond_index_ICOBI": [0.71, 0.69]}, "adsorbate I (which had bonds to 1 Hf) to surface Mo (which had 1 O among its neighbours)": {"ang": [2.88, 2.91, 2.92, 3.2], "bond_index_ICOBI": [0.36, 0.35, 0.29, 0.17]}, "adsorbate I (which had bonds to 1 Hf) to surface Mo (which had 2 O among its neighbours)": {"ang": [3.09, 3.24], "bond_index_ICOBI": [0.17, 0.1]}}, "height_of_its_lowest_I_over_the_outermost_O_ang": 1.42, "its_most_changed_bonds_free_and_adsorbed_ang": {"Hf–I": [[2.661, 3.021], [2.661, 2.997], [2.661, 2.889], [2.661, 2.748]]}, "largest_move_in_the_slab_but_for_H_ang": {"O": 0.28}, "shortest_distance_to_its_periodic_images_ang": 5.36}, "parts_of_the_energy_eV": {"straining_the_slab": 0.95, "straining_the_adsorbate": 2.43, "between_its_periodic_images_without_the_slab": -0.02, "joining_the_two_in_those_shapes": -7.25}, "rVV10's_term_within_the_whole_eV": -1.13, "bader_charges_e": {"net_on_the_adsorbate's_atoms": 0.38, "at_its_closest_bonds_before_and_after": {"adsorbate Hf (which had bonds to 4 I)": [2.0, 2.19], "surface O (which had bonds to 3 Mo)": [-1.09, -1.24], "surface Mo (which had 1 O among its neighbours)": [0.37, 0.33], "adsorbate I (which had bonds to 1 Hf)": [-0.5, -0.43]}}, "dipole_of_the_free_adsorbate_debye": 0.01, "work_function_clean_and_covered_eV": [5.17, 5.1], "d_band_centre_of_the_clean_site_from_the_fermi_level_eV": {"Mo": -0.37}, "vibrations": {"about": "Harmonic and unscaled. The slab is fixed but for atoms bonded to the adsorbate (unless 6.5 or more times as heavy as their partner), so some modes are partly the slab's. The zero-point change is with all of it fixed. The adsorbed list has only modes with over 12% of their kinetic energy on the adsorbate, so it may lack the Hf–O and I–Mo stretching against the surface, in which mostly the slab's lighter atom moves. Modes against the surface are rough, and those under 100 cm⁻¹ aren't listed.", "free_per_cm": [218, 217, 217, 166], "adsorbed_per_cm": [197, 185, 180, 156, 146, 142, 128, 123, 107, 104], "change_of_zero_point_energy_on_adsorption_eV": 0.02}, "structure": {"about": "In Å, from the slab's nearest atom, with z along the outward normal.", "cell_ang": [[10.891, 0.0, 0.0], [-3.63, 10.268, 0.0], [0.0, 0.0, 29.0]], "adsorbate": ["Hf -0.97 1.16 1.33", "I -2.44 -1.32 1.53", "I -3.68 2.44 1.27", "I -0.89 1.48 4.06", "I 1.86 2.20 1.40"], "nearest_atoms_of_the_slab": ["O 0.00 0.00 0.00", "O -0.93 2.60 -0.08", "Mo -1.69 -0.84 -1.21", "Mo 2.91 1.70 -1.27", "Mo -2.54 1.70 -1.32", "O 4.41 2.61 -0.20", "Mo 0.34 1.63 -1.40", "Mo -5.14 1.62 -1.33", "Mo -3.45 4.30 -1.33", "O -4.82 -2.62 -0.20", "Mo -4.27 -0.96 -1.29", "Mo 2.00 4.32 -1.36", "O -5.69 -0.03 -0.19", "O -1.96 5.16 -0.19", "Mo -3.32 -3.51 -1.32", "O 3.45 5.14 -0.19", "O 0.71 -2.59 -0.19"]}}, "as_the_other_functionals_relaxed_it": {"rev-vdW-DF2": {"lattice_longer_by_percent": 0.1, "bond_from_its_Hf_to_O_ang": 2.02}, "vdW-DF2": {"lattice_longer_by_percent": 2.7, "binding": "Its Hf is bonded to 2 O of the surface; 3 of its I are each bonded to 1 Mo of the surface.", "bond_from_its_Hf_to_O_ang": 2.08}}, "orbital_levels_from_the_vacuum_eV": {"about": "An empty level within 1.2 eV of the vacuum is left out.", "r²SCAN+rVV10": {"free_adsorbate": {"highest_filled": -7.1, "lowest_empty": -3.16}}}, "runs_below": "They are those on the slab with its adsorbate, and any that ran out of memory. The references' had like inputs, and are left out with their warnings. The first steps were stopped after six on purpose, which the DFT code can call a failure.", "run_times": ["relaxations with a learned potential, and not DFT (77 atoms): 22 s on one shared H100.", "search for poses with the learned potential PET-MAD-S 1.6.0 and D3 (77 atoms): 668 s on 16 vCPUs (AMD EPYC).", "r²SCAN+rVV10 first steps from several poses in the DFT code, 3 runs (77 atoms): 384 to 1,666 s each on 8 vCPUs (AMD EPYC).", "r²SCAN+rVV10 relaxation, 2 runs (77 atoms): 425 to 692 s each on 8 vCPUs (AMD EPYC).", "r²SCAN+rVV10 forces at displaced structures, for vibrations, in the DFT code (77 atoms): 14,004 s on 8 vCPUs (AMD EPYC).", "r²SCAN+rVV10 single point (77 atoms): 653 s on 16 vCPUs (AMD EPYC).", "run in the DFT code that needed more memory, 2 runs: 142 to 353 s each on 8 vCPUs (AMD EPYC).", "rev-vdW-DF2 relaxation (77 atoms): 349 s on 8 vCPUs (AMD EPYC).", "rev-vdW-DF2 single point (77 atoms): 90 s on 16 vCPUs (Intel Xeon).", "vdW-DF2 relaxation (77 atoms): 295 s on 16 vCPUs (AMD EPYC).", "vdW-DF2 single point (77 atoms): 83 s on 16 vCPUs (AMD EPYC)."]}